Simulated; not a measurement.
{"material": "amorphous Ta₀.₉Al₀.₁O₂.₀₆N₀.₂₃ on 4H-SiC", "family": "amorphous insulators on GaN and silicon carbide", "design": {"channel": "4H-SiC", "host": "Ta", "guest": "Al", "share": 0.1, "nitrogen": 0.1}, "what": "one periodic stack of amorphous Ta₀.₉Al₀.₁O₂.₀₆N₀.₂₃ and 4H-SiC(0001), with two interfaces", "formula": "Al3Ta27C120H24N8O72Si120", "method": "Quenched from the melt with the learned potential PET-MAD, and partly relaxed in r²SCAN with the channel's inner planes held. The barriers use this stack's line-up, HSE06 edges for the channel, and dielectric-dependent PBE0 edges for the vibrating glass. The channel is two mirrored halves, whose backs are capped with hydrogen and face each other across a gap.", "check_against_measurements": {"summary": "Barriers for holes were compared with 18 photoemission values from three groups, mostly of simple oxides on GaN. A change of insulator within one group's values was 0.63 eV off, against 1.03 eV for predicting no change, but among the metal oxides alone it was hardly better than predicting no change. Barriers for electrons failed the same check (1.6 eV off, no better than no change), and oxynitrides, the interface's own dipole and the other properties are unchecked.", "properties": {"barrier for holes": {"bar": "missed, with an error in a change of 0.63 eV, where 0.5 was allowed and predicting no change gives 1.03", "least_change_taken_as_resolved": "0.65 eV"}}, "failed": {"barrier for electrons": "an error in a change of 1.63 eV, against a bar of 0.50 and 1.60 for predicting no change"}}, "known_limit": "Against 12 measured cases on GaN and SiC, ten of this method's conduction edges were within about 0.8 eV, as often high as low. MgO's was about 3 eV too low, and that of an oxide of Al and Ti 1.5 eV too high. So a change in the barrier for electrons between insulators was no better than predicting none.", "caveats": ["By our own rule, a cell is partly crystallised if its cations' strongest Bragg peak is over half a perfect crystal's. Glassy ones have 0.15 to 0.4 of it, and some lie between.", "The hybrid's gaps of these glasses can miss those of real films by about 2 eV either way. Silica's is 9.9 eV against a measured 8.9 (Afanas'ev and Stesmans, 2000), and MgO's barriers on GaN are 2.3 eV for holes and 0.1 for electrons, against a measured 1.2 and 2.8 (Supardan and colleagues, 2019)."], "quench_ps": 13.8, "partly_crystallised": false, "strongest_bragg_peak_of_the_cations": 0.297, "barriers_ev": {"electrons": 0.608, "holes": 1.214}, "r2scan_gap_at_one_k_point_ev": 2.628, "largest_force_left_ev_angstrom": 0.08, "structure_from_learned_potential": {"lattice_angstrom": [[9.228, 5.328, 0.0], [-9.228, 5.328, 0.0], [0.0, 0.0, 44.828]], "sites_fractional": [["Si", 0.0006, 0.5041, 0.6112], ["Si", 0.1624, 0.8332, 0.6113], ["Si", 0.0082, 0.0095, 0.6115], ["Si", 0.1709, 0.3448, 0.6129], ["Si", 0.335, 0.6721, 0.6104], ["Si", 0.3381, 0.1738, 0.611], ["Si", 0.5014, 0.5031, 0.6106], ["Si", 0.6679, 0.8327, 0.6105], ["Si", 0.5043, 0.0017, 0.6125], ["Si", 0.6642, 0.3379, 0.6127], ["Si", 0.8314, 0.6706, 0.6112], ["Si", 0.8339, 0.1686, 0.6119], ["C", 0.1666, 0.6694, 0.5968], ["C", 0.3344, 0.0013, 0.5994], ["C", 0.1714, 0.1762, 0.5979], ["C", 0.3358, 0.5054, 0.5971], ["C", 0.5026, 0.837, 0.5971], ["C", 0.5015, 0.3374, 0.5962], ["C", 0.6671, 0.6681, 0.5966], ["C", 0.8365, 0.0032, 0.5979], ["C", 0.6677, 0.1706, 0.5984], ["C", 0.8336, 0.5038, 0.5982], ["C", 0.999, 0.8378, 0.5973], ["C", 0.0002, 0.3362, 0.5984], ["Si", 0.1664, 0.667, 0.555], ["Si", 0.3337, 0.0001, 0.5559], ["Si", 0.1676, 0.1689, 0.5555], ["Si", 0.3336, 0.5004, 0.5551], ["Si", 0.5004, 0.8341, 0.5551], ["Si", 0.5002, 0.334, 0.5548], ["Si", 0.6667, 0.6666, 0.5548], ["Si", 0.834, 0.0005, 0.5554], ["Si", 0.6667, 0.1674, 0.5557], ["Si", 0.8331, 0.5005, 0.5556], ["Si", 0.9995, 0.834, 0.5552], ["Si", 0.9999, 0.3337, 0.5556], ["C", 0.1667, 0.5, 0.5412], ["C", 0.3333, 0.8333, 0.5412], ["C", 0.1667, 1.0, 0.5412], ["C", 0.3333, 0.3333, 0.5412], ["C", 0.5, 0.6667, 0.5412], ["C", 0.5, 0.1667, 0.5412], ["C", 0.6667, 0.5, 0.5412], ["C", 0.8333, 0.8333, 0.5412], ["C", 0.6667, 1.0, 0.5412], ["C", 0.8333, 0.3333, 0.5412], ["C", 0.0, 0.6667, 0.5412], ["C", 0.0, 0.1667, 0.5412], ["Si", 0.1667, 0.5, 0.499], ["Si", 0.3333, 0.8333, 0.499], ["Si", 0.1667, 1.0, 0.499], ["Si", 0.3333, 0.3333, 0.499], ["Si", 0.5, 0.6667, 0.499], ["Si", 0.5, 0.1667, 0.499], ["Si", 0.6667, 0.5, 0.499], ["Si", 0.8333, 0.8333, 0.499], ["Si", 0.6667, 1.0, 0.499], ["Si", 0.8333, 0.3333, 0.499], ["Si", 0.0, 0.6667, 0.499], ["Si", 0.0, 0.1667, 0.499], ["C", 0.1667, 0.6667, 0.4849], ["C", 0.3333, 0.0, 0.4849], ["C", 0.1667, 0.1667, 0.4849], ["C", 0.3333, 0.5, 0.4849], ["C", 0.5, 0.8333, 0.4849], ["C", 0.5, 0.3333, 0.4849], ["C", 0.6667, 0.6667, 0.4849], ["C", 0.8333, 0.0, 0.4849], ["C", 0.6667, 0.1667, 0.4849], ["C", 0.8333, 0.5, 0.4849], ["C", 0.0, 0.8333, 0.4849], ["C", 0.0, 0.3333, 0.4849], ["Si", 0.1667, 0.6667, 0.4428], ["Si", 0.3333, 0.0, 0.4428], ["Si", 0.1667, 0.1667, 0.4428], ["Si", 0.3333, 0.5, 0.4428], ["Si", 0.5, 0.8333, 0.4428], ["Si", 0.5, 0.3333, 0.4428], ["Si", 0.6667, 0.6667, 0.4428], ["Si", 0.8333, 0.0, 0.4428], ["Si", 0.6667, 0.1667, 0.4428], ["Si", 0.8333, 0.5, 0.4428], ["Si", 0.0, 0.8333, 0.4428], ["Si", 0.0, 0.3333, 0.4428], ["C", 1.0, 0.5, 0.4289], ["C", 0.1667, 0.8333, 0.4289], ["C", 0.0, 0.0, 0.4289], ["C", 0.1667, 0.3333, 0.4289], ["C", 0.3333, 0.6667, 0.4289], ["C", 0.3333, 0.1667, 0.4289], ["C", 0.5, 0.5, 0.4289], ["C", 0.6667, 0.8333, 0.4289], ["C", 0.5, 1.0, 0.4289], ["C", 0.6667, 0.3333, 0.4289], ["C", 0.8333, 0.6667, 0.4289], ["C", 0.8333, 0.1667, 0.4289], ["Si", 1.0, 0.5, 0.3866], ["Si", 0.1667, 0.8333, 0.3866], ["Si", 0.0, 0.0, 0.3866], ["Si", 0.1667, 0.3333, 0.3866], ["Si", 0.3333, 0.6667, 0.3866], ["Si", 0.3333, 0.1667, 0.3866], ["Si", 0.5, 0.5, 0.3866], ["Si", 0.6667, 0.8333, 0.3866], ["Si", 0.5, 1.0, 0.3866], ["Si", 0.6667, 0.3333, 0.3866], ["Si", 0.8333, 0.6667, 0.3866], ["Si", 0.8333, 0.1667, 0.3866], ["C", 0.1667, 0.6667, 0.3726], ["C", 0.3333, 0.0, 0.3726], ["C", 0.1667, 0.1667, 0.3726], ["C", 0.3333, 0.5, 0.3726], ["C", 0.5, 0.8333, 0.3726], ["C", 0.5, 0.3333, 0.3726], ["C", 0.6667, 0.6667, 0.3726], ["C", 0.8333, 0.0, 0.3726], ["C", 0.6667, 0.1667, 0.3726], ["C", 0.8333, 0.5, 0.3726], ["C", 0.0, 0.8333, 0.3726], ["C", 0.0, 0.3333, 0.3726], ["H", 0.1667, 0.6667, 0.3487], ["H", 0.3333, 0.0, 0.3487], ["H", 0.1667, 0.1667, 0.3487], ["H", 0.3333, 0.5, 0.3487], ["H", 0.5, 0.8333, 0.3487], ["H", 0.5, 0.3333, 0.3487], ["H", 0.6667, 0.6667, 0.3487], ["H", 0.8333, 0.0, 0.3487], ["H", 0.6667, 0.1667, 0.3487], ["H", 0.8333, 0.5, 0.3487], ["H", 0.0, 0.8333, 0.3487], ["H", 0.0, 0.3333, 0.3487], ["Si", 0.9976, 0.5013, 0.0008], ["Si", 0.1692, 0.8371, 0.9983], ["Si", 0.0019, 0.9996, 0.9988], ["Si", 0.1663, 0.3376, 0.0003], ["Si", 0.3344, 0.6674, 0.0011], ["Si", 0.3369, 0.1694, 0.9999], ["Si", 0.4996, 0.5023, 0.0014], ["Si", 0.6686, 0.8353, 0.0011], ["Si", 0.4989, 0.002, 0.9993], ["Si", 0.6656, 0.3373, 0.9998], ["Si", 0.8354, 0.6703, 0.0005], ["Si", 0.8375, 0.1697, 0.9999], ["C", 0.1666, 0.6688, 0.0132], ["C", 0.3338, 0.002, 0.0139], ["C", 0.1677, 0.169, 0.0125], ["C", 0.3331, 0.5005, 0.015], ["C", 0.5012, 0.8365, 0.0138], ["C", 0.5002, 0.3353, 0.0145], ["C", 0.6675, 0.668, 0.0147], ["C", 0.8365, 0.0026, 0.0136], ["C", 0.668, 0.1692, 0.0125], ["C", 0.8323, 0.5018, 0.0144], ["C", 0.0026, 0.8354, 0.0139], ["C", 0.0008, 0.3363, 0.0146], ["Si", 0.1664, 0.6673, 0.0559], ["Si", 0.3331, 0.0001, 0.056], ["Si", 0.1667, 0.1668, 0.0556], ["Si", 0.3331, 0.4998, 0.0566], ["Si", 0.5002, 0.8341, 0.0561], ["Si", 0.5, 0.3335, 0.0564], ["Si", 0.667, 0.6668, 0.0565], ["Si", 0.8343, 0.0005, 0.056], ["Si", 0.6668, 0.1671, 0.0556], ["Si", 0.833, 0.5002, 0.0563], ["Si", 0.0007, 0.8338, 0.0559], ["Si", 0.0002, 0.3339, 0.0564], ["C", 0.1667, 0.5, 0.0701], ["C", 0.3333, 0.8333, 0.0701], ["C", 0.1667, 1.0, 0.0701], ["C", 0.3333, 0.3333, 0.0701], ["C", 0.5, 0.6667, 0.0701], ["C", 0.5, 0.1667, 0.0701], ["C", 0.6667, 0.5, 0.0701], ["C", 0.8333, 0.8333, 0.0701], ["C", 0.6667, 1.0, 0.0701], ["C", 0.8333, 0.3333, 0.0701], ["C", 0.0, 0.6667, 0.0701], ["C", 0.0, 0.1667, 0.0701], ["Si", 0.1667, 0.5, 0.1123], ["Si", 0.3333, 0.8333, 0.1123], ["Si", 0.1667, 1.0, 0.1123], ["Si", 0.3333, 0.3333, 0.1123], ["Si", 0.5, 0.6667, 0.1123], ["Si", 0.5, 0.1667, 0.1123], ["Si", 0.6667, 0.5, 0.1123], ["Si", 0.8333, 0.8333, 0.1123], ["Si", 0.6667, 1.0, 0.1123], ["Si", 0.8333, 0.3333, 0.1123], ["Si", 0.0, 0.6667, 0.1123], ["Si", 0.0, 0.1667, 0.1123], ["C", 0.1667, 0.6667, 0.1264], ["C", 0.3333, 0.0, 0.1264], ["C", 0.1667, 0.1667, 0.1264], ["C", 0.3333, 0.5, 0.1264], ["C", 0.5, 0.8333, 0.1264], ["C", 0.5, 0.3333, 0.1264], ["C", 0.6667, 0.6667, 0.1264], ["C", 0.8333, 0.0, 0.1264], ["C", 0.6667, 0.1667, 0.1264], ["C", 0.8333, 0.5, 0.1264], ["C", 0.0, 0.8333, 0.1264], ["C", 0.0, 0.3333, 0.1264], ["Si", 0.1667, 0.6667, 0.1685], ["Si", 0.3333, 0.0, 0.1685], ["Si", 0.1667, 0.1667, 0.1685], ["Si", 0.3333, 0.5, 0.1685], ["Si", 0.5, 0.8333, 0.1685], ["Si", 0.5, 0.3333, 0.1685], ["Si", 0.6667, 0.6667, 0.1685], ["Si", 0.8333, 0.0, 0.1685], ["Si", 0.6667, 0.1667, 0.1685], ["Si", 0.8333, 0.5, 0.1685], ["Si", 0.0, 0.8333, 0.1685], ["Si", 0.0, 0.3333, 0.1685], ["C", 1.0, 0.5, 0.1824], ["C", 0.1667, 0.8333, 0.1824], ["C", 0.0, 0.0, 0.1824], ["C", 0.1667, 0.3333, 0.1824], ["C", 0.3333, 0.6667, 0.1824], ["C", 0.3333, 0.1667, 0.1824], ["C", 0.5, 0.5, 0.1824], ["C", 0.6667, 0.8333, 0.1824], ["C", 0.5, 1.0, 0.1824], ["C", 0.6667, 0.3333, 0.1824], ["C", 0.8333, 0.6667, 0.1824], ["C", 0.8333, 0.1667, 0.1824], ["Si", 1.0, 0.5, 0.2247], ["Si", 0.1667, 0.8333, 0.2247], ["Si", 0.0, 0.0, 0.2247], ["Si", 0.1667, 0.3333, 0.2247], ["Si", 0.3333, 0.6667, 0.2247], ["Si", 0.3333, 0.1667, 0.2247], ["Si", 0.5, 0.5, 0.2247], ["Si", 0.6667, 0.8333, 0.2247], ["Si", 0.5, 1.0, 0.2247], ["Si", 0.6667, 0.3333, 0.2247], ["Si", 0.8333, 0.6667, 0.2247], ["Si", 0.8333, 0.1667, 0.2247], ["C", 0.1667, 0.6667, 0.2387], ["C", 0.3333, 0.0, 0.2387], ["C", 0.1667, 0.1667, 0.2387], ["C", 0.3333, 0.5, 0.2387], ["C", 0.5, 0.8333, 0.2387], ["C", 0.5, 0.3333, 0.2387], ["C", 0.6667, 0.6667, 0.2387], ["C", 0.8333, 0.0, 0.2387], ["C", 0.6667, 0.1667, 0.2387], ["C", 0.8333, 0.5, 0.2387], ["C", 0.0, 0.8333, 0.2387], ["C", 0.0, 0.3333, 0.2387], ["H", 0.1667, 0.6667, 0.2626], ["H", 0.3333, 0.0, 0.2626], ["H", 0.1667, 0.1667, 0.2626], ["H", 0.3333, 0.5, 0.2626], ["H", 0.5, 0.8333, 0.2626], ["H", 0.5, 0.3333, 0.2626], ["H", 0.6667, 0.6667, 0.2626], ["H", 0.8333, 0.0, 0.2626], ["H", 0.6667, 0.1667, 0.2626], ["H", 0.8333, 0.5, 0.2626], ["H", 0.0, 0.8333, 0.2626], ["H", 0.0, 0.3333, 0.2626], ["O", 0.3879, 0.1566, 0.7547], ["O", 0.4936, 0.5035, 0.9646], ["O", 0.3619, 0.5823, 0.7046], ["Ta", 0.2183, 0.535, 0.6775], ["O", 0.5986, 0.7359, 0.7583], ["O", 0.8251, 0.6738, 0.6485], ["O", 0.9612, 0.5338, 0.7511], ["N", 0.1745, 0.8518, 0.9599], ["N", 0.1259, 0.8654, 0.747], ["O", 0.6677, 0.0679, 0.7091], ["O", 0.9955, 0.4432, 0.8608], ["Ta", 0.0686, 0.0162, 0.6891], ["O", 0.2134, 0.2089, 0.7877], ["O", 0.1778, 0.3774, 0.6489], ["Ta", 0.8067, 0.8485, 0.8639], ["O", 0.5065, 0.6582, 0.9183], ["Al", 0.5007, 0.5968, 0.7293], ["Ta", 0.3544, 0.9739, 0.9302], ["O", 0.3539, 0.1922, 0.6473], ["O", 0.7923, 0.2813, 0.7407], ["O", 0.424, 0.7692, 0.8234], ["O", 0.7053, 0.2929, 0.8576], ["Ta", 0.5182, 0.2073, 0.8573], ["N", 0.1829, 0.3131, 0.8524], ["Ta", 0.681, 0.9956, 0.672], ["Ta", 0.4817, 0.3445, 0.6732], ["O", 0.9228, 0.039, 0.8581], ["O", 0.972, 0.2106, 0.9008], ["O", 0.0154, 0.6439, 0.816], ["Ta", 0.3275, 0.5204, 0.9352], ["O", 0.9749, 0.4883, 0.9641], ["O", 0.2205, 0.6558, 0.7716], ["Ta", 0.7244, 0.4053, 0.7313], ["O", 0.3897, 0.8523, 0.9079], ["O", 0.359, 0.1794, 0.9632], ["Ta", 0.3805, 0.45, 0.8495], ["O", 0.5695, 0.2919, 0.7058], ["O", 0.6217, 0.4227, 0.7637], ["O", 0.6263, 0.5784, 0.7044], ["Ta", 0.4837, 0.3146, 0.9322], ["O", 0.6587, 0.3529, 0.9631], ["Al", 0.9858, 0.3876, 0.7393], ["O", 0.3786, 0.4301, 0.749], ["Ta", 0.995, 0.2604, 0.8567], ["O", 0.9414, 0.2121, 0.8145], ["O", 0.2102, 0.7461, 0.8637], ["O", 0.4153, 0.8913, 0.7397], ["Ta", 0.7424, 0.7558, 0.6808], ["O", 0.0406, 0.0316, 0.6476], ["O", 0.3271, 0.6717, 0.6466], ["O", 0.1019, 0.137, 0.721], ["O", 0.3824, 0.6051, 0.8687], ["O", 0.0076, 0.9882, 0.9622], ["Ta", 0.4222, 0.314, 0.7823], ["O", 0.8242, 0.1513, 0.6488], ["O", 0.2629, 0.8916, 0.797], ["Ta", 0.8396, 0.5143, 0.9351], ["O", 0.3281, 0.3281, 0.6953], ["O", 0.6627, 0.5024, 0.9188], ["O", 0.6297, 0.8581, 0.8718], ["O", 0.6455, 0.3436, 0.6483], ["O", 0.4834, 0.3725, 0.8684], ["Ta", 0.6512, 0.9433, 0.7428], ["Ta", 0.0638, 0.707, 0.7742], ["Ta", 0.9838, 0.3171, 0.9334], ["O", 0.5065, 0.5018, 0.6473], ["O", 0.9718, 0.9605, 0.8017], ["O", 0.1611, 0.3533, 0.9634], ["O", 0.8617, 0.1826, 0.9637], ["O", 0.9094, 0.7386, 0.8603], ["O", 0.181, 0.9686, 0.909], ["O", 0.0064, 0.5167, 0.6482], ["Ta", 0.436, 0.817, 0.865], ["O", 0.6768, 0.8284, 0.965], ["Al", 0.2124, 0.3304, 0.7263], ["O", 0.2454, 0.011, 0.6936], ["Ta", 0.0193, 0.6361, 0.8569], ["N", 0.6673, 0.822, 0.6487], ["O", 0.155, 0.6647, 0.6953], ["Ta", 0.6856, 0.7037, 0.9358], ["N", 0.8319, 0.8268, 0.9099], ["O", 0.7168, 0.7707, 0.8241], ["O", 0.5284, 0.9947, 0.6492], ["O", 0.1578, 0.4899, 0.9174], ["Ta", 0.3818, 0.8256, 0.787], ["Ta", 0.3065, 0.9865, 0.7322], ["O", 0.0861, 0.3887, 0.7071], ["O", 0.8407, 0.3537, 0.9175], ["Ta", 0.0022, 0.6613, 0.6752], ["O", 0.4399, 0.4705, 0.8098], ["O", 0.9504, 0.804, 0.6946], ["O", 0.4689, 0.2342, 0.8164], ["N", 0.4704, 0.1659, 0.9078], ["N", 0.8385, 0.0006, 0.7591], ["O", 0.3411, 0.3578, 0.9195], ["O", 0.9782, 0.6607, 0.9111], ["O", 0.4697, 0.0065, 0.8557], ["O", 0.6107, 0.8123, 0.7049], ["N", 0.8387, 0.6732, 0.9619], ["Ta", 0.0263, 0.8594, 0.9338], ["Ta", 0.0126, 0.1444, 0.7843], ["O", 0.336, 0.6531, 0.9652], ["O", 0.1306, 0.8115, 0.6471], ["O", 0.8631, 0.6992, 0.7738], ["O", 0.8569, 0.9671, 0.6901], ["O", 0.8494, 0.5225, 0.6992], ["Ta", 0.7918, 0.8155, 0.7851], ["O", 0.0781, 0.3149, 0.7584], ["O", 0.5883, 0.9724, 0.7804], ["O", 0.4841, 0.0002, 0.963]]}, "structure_after_r2scan": {"lattice_angstrom": [[9.228, 5.328, 0.0], [-9.228, 5.328, 0.0], [0.0, 0.0, 44.828]], "sites_fractional": [["Si", 0.998, 0.4998, 0.6104], ["Si", 0.1599, 0.8285, 0.6116], ["Si", 0.0063, 0.0052, 0.6111], ["Si", 0.1691, 0.3401, 0.6124], ["Si", 0.3324, 0.6674, 0.6106], ["Si", 0.3364, 0.17, 0.6111], ["Si", 0.4996, 0.4989, 0.6109], ["Si", 0.6644, 0.828, 0.6106], ["Si", 0.5032, 0.999, 0.612], ["Si", 0.6625, 0.3344, 0.6122], ["Si", 0.8299, 0.6659, 0.6107], ["Si", 0.8336, 0.1672, 0.6111], ["C", 0.1652, 0.666, 0.5968], ["C", 0.3324, 0.9977, 0.5995], ["C", 0.1697, 0.1723, 0.5977], ["C", 0.3346, 0.5021, 0.5972], ["C", 0.4999, 0.833, 0.5971], ["C", 0.4995, 0.334, 0.5961], ["C", 0.6653, 0.6647, 0.5967], ["C", 0.8343, 0.9997, 0.598], ["C", 0.6668, 0.1682, 0.598], ["C", 0.8319, 0.5001, 0.5976], ["C", 0.9977, 0.8345, 0.5972], ["C", 0.9995, 0.3334, 0.5979], ["Si", 0.1663, 0.6666, 0.5551], ["Si", 0.3333, 0.9993, 0.556], ["Si", 0.1675, 0.1684, 0.5555], ["Si", 0.3335, 0.4999, 0.5553], ["Si", 0.4999, 0.8331, 0.5552], ["Si", 0.4999, 0.3335, 0.5549], ["Si", 0.6663, 0.6661, 0.5548], ["Si", 0.8336, 0.9997, 0.5554], ["Si", 0.6665, 0.1671, 0.5556], ["Si", 0.8327, 0.4998, 0.5553], ["Si", 0.9993, 0.8334, 0.5552], ["Si", 0.9999, 0.3332, 0.5554], ["C", 0.1667, 0.5, 0.5412], ["C", 0.3333, 0.8333, 0.5412], ["C", 0.1667, 1.0, 0.5412], ["C", 0.3333, 0.3333, 0.5412], ["C", 0.5, 0.6667, 0.5412], ["C", 0.5, 0.1667, 0.5412], ["C", 0.6667, 0.5, 0.5412], ["C", 0.8333, 0.8333, 0.5412], ["C", 0.6667, 1.0, 0.5412], ["C", 0.8333, 0.3333, 0.5412], ["C", 0.0, 0.6667, 0.5412], ["C", 0.0, 0.1667, 0.5412], ["Si", 0.1667, 0.5, 0.499], ["Si", 0.3333, 0.8333, 0.499], ["Si", 0.1667, 1.0, 0.499], ["Si", 0.3333, 0.3333, 0.499], ["Si", 0.5, 0.6667, 0.499], ["Si", 0.5, 0.1667, 0.499], ["Si", 0.6667, 0.5, 0.499], ["Si", 0.8333, 0.8333, 0.499], ["Si", 0.6667, 1.0, 0.499], ["Si", 0.8333, 0.3333, 0.499], ["Si", 0.0, 0.6667, 0.499], ["Si", 0.0, 0.1667, 0.499], ["C", 0.1667, 0.6667, 0.4849], ["C", 0.3333, 0.0, 0.4849], ["C", 0.1667, 0.1667, 0.4849], ["C", 0.3333, 0.5, 0.4849], ["C", 0.5, 0.8333, 0.4849], ["C", 0.5, 0.3333, 0.4849], ["C", 0.6667, 0.6667, 0.4849], ["C", 0.8333, 0.0, 0.4849], ["C", 0.6667, 0.1667, 0.4849], ["C", 0.8333, 0.5, 0.4849], ["C", 0.0, 0.8333, 0.4849], ["C", 0.0, 0.3333, 0.4849], ["Si", 0.1667, 0.6667, 0.4428], ["Si", 0.3333, 0.0, 0.4428], ["Si", 0.1667, 0.1667, 0.4428], ["Si", 0.3333, 0.5, 0.4428], ["Si", 0.5, 0.8333, 0.4428], ["Si", 0.5, 0.3333, 0.4428], ["Si", 0.6667, 0.6667, 0.4428], ["Si", 0.8333, 0.0, 0.4428], ["Si", 0.6667, 0.1667, 0.4428], ["Si", 0.8333, 0.5, 0.4428], ["Si", 0.0, 0.8333, 0.4428], ["Si", 0.0, 0.3333, 0.4428], ["C", 1.0, 0.5, 0.4289], ["C", 0.1667, 0.8333, 0.4289], ["C", 0.0, 0.0, 0.4289], ["C", 0.1667, 0.3333, 0.4289], ["C", 0.3333, 0.6667, 0.4289], ["C", 0.3333, 0.1667, 0.4289], ["C", 0.5, 0.5, 0.4289], ["C", 0.6667, 0.8333, 0.4289], ["C", 0.5, 1.0, 0.4289], ["C", 0.6667, 0.3333, 0.4289], ["C", 0.8333, 0.6667, 0.4289], ["C", 0.8333, 0.1667, 0.4289], ["Si", 1.0, 0.5, 0.3866], ["Si", 0.1667, 0.8333, 0.3866], ["Si", 0.0, 0.0, 0.3866], ["Si", 0.1667, 0.3333, 0.3866], ["Si", 0.3333, 0.6667, 0.3866], ["Si", 0.3333, 0.1667, 0.3866], ["Si", 0.5, 0.5, 0.3866], ["Si", 0.6667, 0.8333, 0.3866], ["Si", 0.5, 1.0, 0.3866], ["Si", 0.6667, 0.3333, 0.3866], ["Si", 0.8333, 0.6667, 0.3866], ["Si", 0.8333, 0.1667, 0.3866], ["C", 0.1667, 0.6667, 0.3726], ["C", 0.3333, 0.0, 0.3726], ["C", 0.1667, 0.1667, 0.3726], ["C", 0.3333, 0.5, 0.3726], ["C", 0.5, 0.8333, 0.3726], ["C", 0.5, 0.3333, 0.3726], ["C", 0.6667, 0.6667, 0.3726], ["C", 0.8333, 0.0, 0.3726], ["C", 0.6667, 0.1667, 0.3726], ["C", 0.8333, 0.5, 0.3726], ["C", 0.0, 0.8333, 0.3726], ["C", 0.0, 0.3333, 0.3726], ["H", 0.1667, 0.6667, 0.3487], ["H", 0.3333, 0.0, 0.3487], ["H", 0.1667, 0.1667, 0.3487], ["H", 0.3333, 0.5, 0.3487], ["H", 0.5, 0.8333, 0.3487], ["H", 0.5, 0.3333, 0.3487], ["H", 0.6667, 0.6667, 0.3487], ["H", 0.8333, 0.0, 0.3487], ["H", 0.6667, 0.1667, 0.3487], ["H", 0.8333, 0.5, 0.3487], ["H", 0.0, 0.8333, 0.3487], ["H", 0.0, 0.3333, 0.3487], ["Si", 0.9968, 0.4975, 0.0008], ["Si", 0.1682, 0.8335, 0.9985], ["Si", 0.0007, 0.9965, 0.9987], ["Si", 0.1651, 0.3339, 0.0003], ["Si", 0.3333, 0.6639, 0.0008], ["Si", 0.3359, 0.1663, 0.0001], ["Si", 0.4985, 0.499, 0.0014], ["Si", 0.6674, 0.8322, 0.0009], ["Si", 0.4975, 0.9981, 0.9993], ["Si", 0.6643, 0.3335, 0.9999], ["Si", 0.8345, 0.667, 0.0005], ["Si", 0.836, 0.166, 0.9999], ["C", 0.1659, 0.6655, 0.0132], ["C", 0.3331, 0.9994, 0.014], ["C", 0.1667, 0.166, 0.0124], ["C", 0.332, 0.4977, 0.0149], ["C", 0.5001, 0.8332, 0.0136], ["C", 0.4994, 0.3327, 0.0145], ["C", 0.6666, 0.6653, 0.0146], ["C", 0.8352, 0.9993, 0.0135], ["C", 0.6668, 0.1659, 0.0124], ["C", 0.8316, 0.4987, 0.0143], ["C", 0.0016, 0.8328, 0.0139], ["C", 0.9997, 0.333, 0.0146], ["Si", 0.1663, 0.6666, 0.0558], ["Si", 0.3329, 0.9996, 0.0559], ["Si", 0.1665, 0.1662, 0.0556], ["Si", 0.3328, 0.4993, 0.0565], ["Si", 0.4999, 0.8335, 0.056], ["Si", 0.4999, 0.3331, 0.0564], ["Si", 0.6668, 0.6663, 0.0564], ["Si", 0.834, 0.9999, 0.0559], ["Si", 0.6666, 0.1665, 0.0555], ["Si", 0.8328, 0.4997, 0.0563], ["Si", 0.0005, 0.8333, 0.0559], ["Si", 0.0, 0.3334, 0.0564], ["C", 0.1667, 0.5, 0.0701], ["C", 0.3333, 0.8333, 0.0701], ["C", 0.1667, 1.0, 0.0701], ["C", 0.3333, 0.3333, 0.0701], ["C", 0.5, 0.6667, 0.0701], ["C", 0.5, 0.1667, 0.0701], ["C", 0.6667, 0.5, 0.0701], ["C", 0.8333, 0.8333, 0.0701], ["C", 0.6667, 1.0, 0.0701], ["C", 0.8333, 0.3333, 0.0701], ["C", 0.0, 0.6667, 0.0701], ["C", 0.0, 0.1667, 0.0701], ["Si", 0.1667, 0.5, 0.1123], ["Si", 0.3333, 0.8333, 0.1123], ["Si", 0.1667, 1.0, 0.1123], ["Si", 0.3333, 0.3333, 0.1123], ["Si", 0.5, 0.6667, 0.1123], ["Si", 0.5, 0.1667, 0.1123], ["Si", 0.6667, 0.5, 0.1123], ["Si", 0.8333, 0.8333, 0.1123], ["Si", 0.6667, 1.0, 0.1123], ["Si", 0.8333, 0.3333, 0.1123], ["Si", 0.0, 0.6667, 0.1123], ["Si", 0.0, 0.1667, 0.1123], ["C", 0.1667, 0.6667, 0.1264], ["C", 0.3333, 0.0, 0.1264], ["C", 0.1667, 0.1667, 0.1264], ["C", 0.3333, 0.5, 0.1264], ["C", 0.5, 0.8333, 0.1264], ["C", 0.5, 0.3333, 0.1264], ["C", 0.6667, 0.6667, 0.1264], ["C", 0.8333, 0.0, 0.1264], ["C", 0.6667, 0.1667, 0.1264], ["C", 0.8333, 0.5, 0.1264], ["C", 0.0, 0.8333, 0.1264], ["C", 0.0, 0.3333, 0.1264], ["Si", 0.1667, 0.6667, 0.1685], ["Si", 0.3333, 0.0, 0.1685], ["Si", 0.1667, 0.1667, 0.1685], ["Si", 0.3333, 0.5, 0.1685], ["Si", 0.5, 0.8333, 0.1685], ["Si", 0.5, 0.3333, 0.1685], ["Si", 0.6667, 0.6667, 0.1685], ["Si", 0.8333, 0.0, 0.1685], ["Si", 0.6667, 0.1667, 0.1685], ["Si", 0.8333, 0.5, 0.1685], ["Si", 0.0, 0.8333, 0.1685], ["Si", 0.0, 0.3333, 0.1685], ["C", 1.0, 0.5, 0.1824], ["C", 0.1667, 0.8333, 0.1824], ["C", 0.0, 0.0, 0.1824], ["C", 0.1667, 0.3333, 0.1824], ["C", 0.3333, 0.6667, 0.1824], ["C", 0.3333, 0.1667, 0.1824], ["C", 0.5, 0.5, 0.1824], ["C", 0.6667, 0.8333, 0.1824], ["C", 0.5, 1.0, 0.1824], ["C", 0.6667, 0.3333, 0.1824], ["C", 0.8333, 0.6667, 0.1824], ["C", 0.8333, 0.1667, 0.1824], ["Si", 1.0, 0.5, 0.2247], ["Si", 0.1667, 0.8333, 0.2247], ["Si", 0.0, 0.0, 0.2247], ["Si", 0.1667, 0.3333, 0.2247], ["Si", 0.3333, 0.6667, 0.2247], ["Si", 0.3333, 0.1667, 0.2247], ["Si", 0.5, 0.5, 0.2247], ["Si", 0.6667, 0.8333, 0.2247], ["Si", 0.5, 1.0, 0.2247], ["Si", 0.6667, 0.3333, 0.2247], ["Si", 0.8333, 0.6667, 0.2247], ["Si", 0.8333, 0.1667, 0.2247], ["C", 0.1667, 0.6667, 0.2387], ["C", 0.3333, 0.0, 0.2387], ["C", 0.1667, 0.1667, 0.2387], ["C", 0.3333, 0.5, 0.2387], ["C", 0.5, 0.8333, 0.2387], ["C", 0.5, 0.3333, 0.2387], ["C", 0.6667, 0.6667, 0.2387], ["C", 0.8333, 0.0, 0.2387], ["C", 0.6667, 0.1667, 0.2387], ["C", 0.8333, 0.5, 0.2387], ["C", 0.0, 0.8333, 0.2387], ["C", 0.0, 0.3333, 0.2387], ["H", 0.1667, 0.6667, 0.2626], ["H", 0.3333, 0.0, 0.2626], ["H", 0.1667, 0.1667, 0.2626], ["H", 0.3333, 0.5, 0.2626], ["H", 0.5, 0.8333, 0.2626], ["H", 0.5, 0.3333, 0.2626], ["H", 0.6667, 0.6667, 0.2626], ["H", 0.8333, 0.0, 0.2626], ["H", 0.6667, 0.1667, 0.2626], ["H", 0.8333, 0.5, 0.2626], ["H", 0.0, 0.8333, 0.2626], ["H", 0.0, 0.3333, 0.2626], ["O", 0.3737, 0.1236, 0.7545], ["O", 0.4926, 0.4988, 0.9644], ["O", 0.363, 0.5677, 0.7041], ["Ta", 0.2185, 0.5226, 0.6778], ["O", 0.5864, 0.7078, 0.7629], ["O", 0.8206, 0.6617, 0.6479], ["O", 0.9485, 0.5024, 0.7521], ["N", 0.1725, 0.8454, 0.9601], ["N", 0.1125, 0.8301, 0.7467], ["O", 0.6473, 0.0196, 0.709], ["O", 0.9955, 0.4247, 0.8613], ["Ta", 0.058, 0.9952, 0.6885], ["O", 0.2051, 0.1801, 0.787], ["O", 0.1744, 0.3678, 0.6486], ["Ta", 0.8038, 0.8301, 0.8648], ["O", 0.5039, 0.6491, 0.9179], ["Al", 0.5005, 0.575, 0.7292], ["Ta", 0.3521, 0.963, 0.93], ["O", 0.3527, 0.1864, 0.6472], ["O", 0.7876, 0.2528, 0.7368], ["O", 0.4187, 0.7521, 0.8239], ["O", 0.7048, 0.2831, 0.8563], ["Ta", 0.5177, 0.1919, 0.857], ["N", 0.1804, 0.2902, 0.8518], ["Ta", 0.6885, 0.9955, 0.6699], ["Ta", 0.4829, 0.3362, 0.674], ["O", 0.9194, 0.0209, 0.859], ["O", 0.9705, 0.1976, 0.9016], ["O", 0.0042, 0.6169, 0.8172], ["Ta", 0.3249, 0.5129, 0.9352], ["O", 0.9739, 0.482, 0.964], ["O", 0.2068, 0.6248, 0.7726], ["Ta", 0.7167, 0.3762, 0.7297], ["O", 0.385, 0.8387, 0.908], ["O", 0.3574, 0.1741, 0.9632], ["Ta", 0.3767, 0.4324, 0.8492], ["O", 0.5615, 0.2604, 0.7044], ["O", 0.6105, 0.388, 0.7624], ["O", 0.6125, 0.5362, 0.7021], ["Ta", 0.4814, 0.306, 0.9323], ["O", 0.657, 0.3464, 0.963], ["Al", 0.9799, 0.3627, 0.7394], ["O", 0.3723, 0.4069, 0.7485], ["Ta", 0.9933, 0.2415, 0.8572], ["O", 0.9354, 0.191, 0.8152], ["O", 0.2065, 0.7306, 0.8633], ["O", 0.3986, 0.8556, 0.7398], ["Ta", 0.729, 0.7327, 0.6805], ["O", 0.0367, 0.0226, 0.6474], ["O", 0.3228, 0.6628, 0.647], ["O", 0.0918, 0.1137, 0.7206], ["O", 0.3743, 0.5865, 0.8683], ["O", 0.0058, 0.9834, 0.962], ["Ta", 0.4139, 0.2867, 0.7818], ["O", 0.829, 0.1558, 0.6484], ["O", 0.247, 0.8612, 0.7974], ["Ta", 0.8375, 0.5059, 0.9355], ["O", 0.3208, 0.3072, 0.6951], ["O", 0.6595, 0.4941, 0.9188], ["O", 0.6258, 0.8395, 0.8717], ["O", 0.6439, 0.3383, 0.6479], ["O", 0.4802, 0.3555, 0.8676], ["Ta", 0.6421, 0.9105, 0.7448], ["Ta", 0.0499, 0.6767, 0.7751], ["Ta", 0.9807, 0.3076, 0.9335], ["O", 0.5061, 0.4971, 0.6476], ["O", 0.9596, 0.9332, 0.8032], ["O", 0.1604, 0.3468, 0.9633], ["O", 0.8584, 0.1749, 0.9637], ["O", 0.9082, 0.7228, 0.8608], ["O", 0.1787, 0.9554, 0.909], ["O", 0.9963, 0.5048, 0.6475], ["Ta", 0.4322, 0.799, 0.8655], ["O", 0.6745, 0.8234, 0.9647], ["Al", 0.205, 0.3061, 0.7264], ["O", 0.2288, 0.9813, 0.6937], ["Ta", 0.0152, 0.6165, 0.8581], ["N", 0.6589, 0.8154, 0.6492], ["O", 0.1497, 0.6486, 0.6948], ["Ta", 0.6816, 0.6945, 0.9365], ["N", 0.8293, 0.815, 0.9103], ["O", 0.7049, 0.7363, 0.8263], ["O", 0.5324, 0.9938, 0.6484], ["O", 0.1545, 0.4802, 0.9172], ["Ta", 0.3678, 0.7979, 0.7872], ["Ta", 0.2933, 0.9539, 0.732], ["O", 0.0874, 0.3739, 0.7078], ["O", 0.8379, 0.3449, 0.9175], ["Ta", 0.9957, 0.6455, 0.6749], ["O", 0.4271, 0.4425, 0.809], ["O", 0.9346, 0.7833, 0.6948], ["O", 0.4634, 0.2112, 0.816], ["N", 0.4694, 0.1554, 0.9082], ["N", 0.8291, 0.974, 0.7608], ["O", 0.3404, 0.3508, 0.919], ["O", 0.9771, 0.6505, 0.9114], ["O", 0.4724, 0.9922, 0.8562], ["O", 0.6159, 0.7615, 0.7114], ["N", 0.8381, 0.6677, 0.9617], ["Ta", 0.0243, 0.8527, 0.9343], ["Ta", 0.0044, 0.118, 0.7856], ["O", 0.3344, 0.6477, 0.9647], ["O", 0.1231, 0.7992, 0.6472], ["O", 0.8505, 0.6698, 0.7747], ["O", 0.8431, 0.9471, 0.6889], ["O", 0.8452, 0.5031, 0.6992], ["Ta", 0.7793, 0.7841, 0.7875], ["O", 0.0663, 0.2842, 0.7585], ["O", 0.5735, 0.9494, 0.7803], ["O", 0.4817, 0.9927, 0.9629]]}, "definitions": "The barrier for holes is the channel's valence edge less the insulator's, and that for electrons is the insulator's conduction edge less the channel's. By our own rule, the glass's valence edge passes over one filled level for every 20 anions, which in oxides usually puts it 0.2 to 0.7 eV under the highest, and with nitrogen can put it further. Its conduction edge passes over up to as many empty levels that are spread over fewer than ten atoms.", "run_times": ["r²SCAN and HSE06 on the channel's crystal (8 atoms): 8 s on 16 vCPUs (Intel Xeon).", "melt, quench and vibrations of the glass with PET-MAD, 6 runs (102 atoms): 1,990 to 2,367 s each on 4 vCPUs (AMD EPYC).", "r²SCAN relaxation of the glass in the DFT code, 6 runs (102 atoms): 331 to 698 s each on 16 vCPUs (Intel Xeon).", "levels of the glass in the DFT code, once with HSE06 and twice with dielectric-dependent PBE0, 6 runs (102 atoms): 320 to 874 s each on 16 vCPUs (Intel Xeon).", "melt and quench of the insulator on the channel with PET-MAD, 10 runs (278 atoms): 558 to 1,229 s each on 16 vCPUs (AMD EPYC, Intel Xeon).", "r²SCAN relaxation of the stack in the DFT code, 10 runs (374 atoms): 232 to 810 s each on 16 vCPUs (Intel Xeon)."]}